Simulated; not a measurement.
{"formula": "FeO", "space_group": "C2/m", "property": "each d shell's own U and V, and the gap and moments with them", "method": {"name": "linear response for U and V, starting from the crystal as relaxed in r²SCAN+U (U = 2.5 eV on Fe)", "program": "dft", "settings": {"element": "Fe"}, "run_in": "PBEsol+U+V", "as_run": ["The DFT code calculated U and V by linear response in PBEsol, in the ground state's magnetic order and with no atom moved, and repeated that until they were self-consistent."], "by_quantity": ["band gap, spin moment of Fe: PBEsol with its own U and V"], "in_general": "U, the repulsion within a d shell, and V, that with the ligands' p shells, come from their occupations' response to shifted levels, self-consistently in PBEsol, on the ground state's structure and magnetic order. A U belongs to its functional and orbitals, here the 2+ ions'. Gaps missed measured ones by 0.7 eV on average. A 3d oxide's valence top can be falsely O p, as in LiCoO₂. The DFT code calculates the states, their responses and each U and V. Our own scripts take means, gaps and orbitals' shares from its outputs, and the middle of any V that it gives only as a range.", "caveats": ["U and V are calculated, but the orbitals on which they act were chosen here partly for giving gaps nearer to some measured ones, perhaps including this crystal's.", "Real wüstite lacks some of its Fe. This is ideal FeO, starting from the slightly rhombohedral cell that was measured at 10 K."]}, "notes": ["The DFT code calculated U and V by linear response in PBEsol, in the ground state's magnetic order and with no atom moved, and repeated that until they were self-consistent."], "values": {"mean_U_by_linear_response_in_eV": 6.73, "mean_V_to_the_ligands_by_linear_response_in_eV": 1.03, "band_gap_by_PBEsol+U+V_in_eV": 2.41, "largest_moment_of_an_atom_by_PBEsol+U+V_in_μB": 3.36, "d_share_of_the_valence-band_top_by_PBEsol+U+V_in_%": 48}, "structure": {"cell": {"a": 5.113, "b": 3.202, "c": 3.185, "beta": 127.23}, "sites": [["Fe", "2a", 0, 0, 0], ["O", "2d", 0, 0.5, 0.5]], "relaxed_in": "r²SCAN+U (U = 2.5 eV on Fe)", "starting_structure": "a measured one from the Crystallography Open Database"}, "notes_on_the_results": {"notes": ["U: Fe 6.73 eV. V: Fe–O 1.03 eV at 2.04 Å. The Fe–O bonds of 2.26 Å take the V of those of 2.04 Å, here and in the mean, since they join the same two atoms of the cell.", "Raising the d levels of one Fe atom drives electrons out of its shell at 0.0621 per eV with the potential held, and at 0.0441 once the other electrons have responded. U is roughly the difference of those two rates' reciprocals.", "Occupations of the natural d orbitals, out of 1: Fe, 6.22 electrons, majority 0.99 × 5 and minority 0.98, 0.13, 0.07, 0.03 × 2.", "Band gap: U and V give 2.41 eV, the same U alone gives 2.40 eV, and plain PBEsol gives none.", "Moments within atomic spheres, with U and V, with the same U alone and with neither, in turn: Fe 3.36, 3.40 and 3.19 μB.", "Within 0.3 eV of the k-mesh's band edges, the valence band is 49% O p and 48% Fe d, and the conduction band 3% O p and 95% other orbitals. Here d is counted on the 2+ ions' orbitals, and the other orbitals are all the rest, such as s bands and the other cations' empty shells."]}, "run_times": {"this_calculation": ["PBEsol+U+V self-consistent Hubbard parameters by DFPT with ground states and bands (4 atoms, 48 k-points, 15-point q-mesh, spin-polarised): 11 min on 4 vCPUs (Intel Xeon)."]}}